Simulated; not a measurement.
{"formula": "C10H8Br2Fe", "space_group": "P2_1", "property": "band gap", "method": {"name": "HSE06, without phonons or spin–orbit coupling, but for the values that name the coupling", "program": "dft", "known_error": "In our tests on crystals of molecules or rare-gas atoms, HSE06's gap was 2 to 4.6 eV narrower than our G₀W₀'s and 3.8 narrower than one measured band gap, though 0.3 above one edge of absorption."}, "notes": ["If this gap lies between the filled and the empty d levels of Fe, HSE06 may overstate it, since in pyrite it sets such levels over 1 eV farther apart than GW does (Zhang and Jiang, 2021, Front. Chem. 9, 747972).", "Coordinates of k are in the reciprocal axes of the conventional cell."], "values": {"band_gap_eV": 4.81, "gap_type": "indirect", "valence_top_at": "zone-boundary point k = (0, 0, 0.5)", "conduction_bottom_at": "zone-boundary point k = (0.5, 0, 0)", "least_direct_gap_eV": 4.88, "least_direct_gap_at": "zone-boundary point k = (0.5, 0, 0)", "band_gap_with_spin_orbit_eV": 4.77}, "structure": {"cell": {"a": 6.171, "b": 9.968, "c": 7.752, "beta": 98.31}, "sites": [["Fe", "2a", 0.137, -0.0008, 0.2776], ["C", "2a", -0.0032, 0.1486, 0.1205], ["C", "2a", 0.0286, 0.3268, 0.6928], ["C", "2a", 0.0709, 0.9828, 0.5261], ["C", "2a", 0.0759, 0.0444, 0.0198], ["C", "2a", 0.1076, 0.433, 0.5952], ["C", "2a", 0.1765, 0.1992, 0.2396], ["C", "2a", 0.1985, 0.8115, 0.3713], ["C", "2a", 0.2618, 0.9074, 0.5052], ["C", "2a", 0.3052, 0.0325, 0.0774], ["C", "2a", 0.3692, 0.127, 0.2136], ["H", "2a", 0.0189, 0.484, 0.0793], ["H", "2a", 0.0641, 0.066, 0.6143], ["H", "2a", 0.1211, 0.27, 0.797], ["H", "2a", 0.1714, 0.6816, 0.8903], ["H", "2a", 0.1668, 0.2753, 0.3377], ["H", "2a", 0.2737, 0.4702, 0.613], ["H", "2a", 0.4245, 0.9199, 0.5758], ["H", "2a", 0.4683, 0.6411, 0.7161], ["Br", "2a", 0.3817, 0.6764, 0.3027], ["Br", "2a", 0.4932, 0.9154, 0.9783]], "relaxed_in": "r²SCAN+rVV10", "starting_structure": "a measured one from the Crystallography Open Database"}, "ground_state": {"method": "r²SCAN+rVV10", "program": "dft", "energy_above_hull_meV_per_atom": 287, "band_gap_eV": 3.07, "magnetic_order": "none"}, "notes_on_the_results": {"notes": ["The gap with spin–orbit coupling is HSE06's, less the 0.04 eV that the coupling takes from the gap in r²SCAN on this structure."]}, "run_times": {"this_property": ["HSE06 single point with band energies (42 atoms, 12 k-points, bands at 6 k-points): 54 s on 16 vCPUs (Intel Xeon).", "r²SCAN single point (42 atoms, 24 k-points): 28 s on 4 vCPUs (Intel Xeon).", "r²SCAN single point (42 atoms, 80 k-points): 36 s on 16 vCPUs (Intel Xeon).", "r²SCAN single point with band energies, 2 runs (42 atoms, 24 k-points): 22 s (bands at 21 k-points) and 51 s (bands at 75 k-points) on 16 vCPUs (Intel Xeon).", "r²SCAN+SOC single point with band energies (42 atoms, 24 k-points, with a search for the band edges over many further k-points): 96 s on 16 vCPUs (Intel Xeon).", "Together these used 71 vCPU-minutes.", "Of these, the runs added for a study of the band edges with spin–orbit coupling (methods run: r²SCAN, r²SCAN+SOC) used 57 vCPU-minutes.", "A calculation may also rest on runs that weren't added for it."]}}